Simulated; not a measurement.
{"formula": "Ba5Pt2Au", "space_group": "Cmcm", "property": "Mössbauer parameters", "of": {"nucleus": "197Au"}, "method": {"name": "r²SCAN", "program": "dft", "known_error": "Those of linear gold(I) were 11 to 38% too small, and those of square-planar gold(III) up to 1.9 mm/s off, most of all where the measured one is near zero."}, "notes": ["Spin–orbit coupling is left out, which can move the gradients at and beside Pt and Au. In our tests it moved some heavy elements' by next to nothing, and Bi's in Bi₂Se₃ by over half.", "Where the asymmetry is near 1, the signs and Vzz's axis say little.", "The line was fitted to shifts from −1.47 to +2.45 mm/s, so one outside that range may be further off."], "values": {"sites": {"Au": {"isomer_shift_mm_per_s": null, "quadrupole_splitting_mm_per_s": -0.11, "Vzz_1e21_V_per_m2": -0.94, "asymmetry": 0.97, "Vzz_axis": "along c"}}}, "structure": {"cell": {"a": 6.332, "b": 14.846, "c": 15.45}, "sites": [["Ba", "4c", 0, 0.2332, 0.25], ["Ba", "8f", 0, 0.0495, 0.6165], ["Ba", "8f", 0, 0.3288, 0.5586], ["Pt", "8f", 0, 0.1484, 0.0572], ["Au", "4c", 0, 0.7791, 0.25]], "relaxed_in": "r²SCAN", "starting_structure": "a calculated one from the Alexandria database"}, "ground_state": {"method": "r²SCAN", "program": "dft", "energy_above_hull_meV_per_atom": 63, "magnetic_order": "none"}, "notes_on_the_results": {"notes": ["The parameters are for atoms at rest. Velocities are for the γ ray of 77.3 keV. The splitting has the sign of eQVzz, for the ground level's tabulated quadrupole moment Q of +547 mb (Stone, IAEA, INDC(NDS)-0833, 2021).", "At Au the isomer shift comes out as +8.78 mm/s.", "At Au, a coarser mesh of k-points changes the quadrupole splitting by 0.02 mm/s.", "By Löwdin's projections in the DFT code, Au's d orbitals hold 9.72 electrons, and dxy + dx²−y² − (dxz + dyz)/2 − dz² is 0.00, with z along the axis of Vzz. These counts move charge from anions to cations, so they compare only between sites with like neighbours, and to about 0.03 electron. A positive imbalance makes Vzz more positive, but uneven p orbitals, which aren't counted, often outweigh it.", "The isomer shift is against a source in Pt, from the density at the nucleus by a straight line that is fitted to the measured shifts of 12 sites. It misses those by nearly a fifth of their range, so the shift isn't given as a value."]}, "run_times": {"this_property": ["r²SCAN single point with electric field gradients (16 atoms, 320 k-points): 4.5 min on 4 vCPUs (Intel Xeon).", "r²SCAN single point with electric field gradients on a coarser k-mesh as a check (16 atoms, 144 k-points): 2.8 min on 4 vCPUs (Intel Xeon).", "r²SCAN single point (16 atoms, 144 k-points): 25 s on 16 vCPUs (AMD EPYC).", "Together these used 36 vCPU-minutes."]}}